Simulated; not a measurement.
{"formula": "Rb5PdAs2", "space_group": "P6_3/mmc", "property": "relaxed structure and formation energy", "method": {"name": "r²SCAN+rVV10", "program": "dft"}, "notes": ["A learned potential took the relaxation's first steps, and DFT finished it. No distortion of lower symmetry was looked for, except any that an order of spins or orbitals brings, so the crystal may be unstable against one.", "The hull is built from a list of measured and predicted phases of these elements, in the same method. Most of those were relaxed by a learned potential and then loosely by DFT, which in a few left the potential's cell as it was.", "In our tests the cohesive energies of 22 transition metals missed by 0.4 eV per atom on average, and a compound carries its elements' errors in proportion.", "A label such as Rb1 counts that element's sites, in the structure's order.", "The formation energy is relative to bcc Rb, fcc Pd (ferromagnetic in r²SCAN+rVV10, unlike the real metal; the moments lower that metal by about 10 meV per Pd atom) and grey As.", "Our list of phases has no other structure of this formula, so none was compared.", "r²SCAN+rVV10 can give a metal moments that are too large, or that the real one lacks, and can choose the wrong order."], "caution": "Some of these results are doubtful; see the notes after them.", "values": {"formation_energy_eV_per_atom": -0.429, "energy_above_hull_meV_per_atom": 6, "cohesive_energy_eV_per_atom": 2.27, "band_gap_eV": 0.0, "states_at_fermi_level_per_eV_per_atom": 0.28, "unenhanced_sommerfeld_coefficient_mJ_per_K2_per_mol_of_atoms": 0.67, "density_g_per_cm3": 3.85, "volume_Å3_per_atom": 36.89, "magnetic_order": "antiferromagnetic", "kind_of_order_is_decided_in_this_method": false, "net_moment_μB_per_formula_unit": 0.0, "dimensions_of_bonding": 3, "is_polar": false, "nearest_neighbours_Å": {"Pd–As": 2.43, "Rb–Pd": 3.4, "Rb–As": 3.44}, "neighbours": {"Rb1": "3 Pd at 3.40 Å and 8 Rb (6 at 3.88 and 2 at 3.94 Å)", "Rb2": "3 As at 3.44 Å, 7 Rb (1 at 3.77, 3 at 3.88 and 3 at 3.97 Å) and 3 Pd at 3.88 Å", "Rb3": "4 As (1 at 3.49 and 3 at 3.72 Å) and 7 Rb (3 at 3.93, 1 at 3.94 and 3 at 3.97 Å) [RbAs₄ tetrahedron, angles 105 to 114°]", "Pd": "2 As at 2.43 Å (180° apart) and 3 Rb at 3.40 Å", "As": "1 Pd at 2.43 Å and 7 Rb (3 at 3.44, 1 at 3.49 and 3 at 3.72 Å) [AsPdRb₇ cube]"}, "lowest_mixture_of_other_formulas": [{"formula": "Rb2PdAs", "space_group": "Cmcm", "share_of_atoms": 0.5, "formation_energy_eV_per_atom": -0.449, "structure_is_from": "Alexandria"}, {"formula": "Rb3As", "space_group": "P6_3cm", "share_of_atoms": 0.5, "formation_energy_eV_per_atom": -0.42, "structure_is_by_analogy": true}], "energy_above_that_mixture_meV_per_atom": 6}, "structure": {"cell": {"a": 5.881, "c": 19.706}, "sites": [["Rb", "2c", "1/3", "2/3", 0.25], ["Rb", "4e", 0, 0, 0.1544], ["Rb", "4f", "1/3", "2/3", 0.0502], ["Pd", "2d", "1/3", "2/3", 0.75], ["As", "4f", "1/3", "2/3", 0.6268]], "relaxed_in": "r²SCAN+rVV10", "before_relaxation": {"source": "a calculated one, made by putting other elements into a structure from the Materials Project or the Crystallography Open Database and relaxing it with the learned potential PET-OMat", "space_group": "P6_3/mmc", "cell": {"a": 6.021, "c": 20.072}, "sites": [["Rb", "2c", "1/3", "2/3", 0.25], ["Rb", "4e", 0, 0, 0.1529], ["Rb", "4f", "1/3", "2/3", 0.0498], ["Pd", "2d", "1/3", "2/3", 0.75], ["As", "4f", "1/3", "2/3", 0.6274]]}}, "notes_on_the_results": {"notes": ["The states at the Fermi level are averaged over about 0.1 eV. Its bands overlap so little that this average may be what gives it most of them, so they and the Sommerfeld coefficient are only rough.", "The relaxed crystal is itself among the listed phases, one built by analogy with a form of K₅AuAs₂.", "The magnetic order is undecided, since the lowest states are too close to rank with confidence.", "It has no gap, as the valence and conduction bands overlap, by at least 0.12 eV."], "on_the_method": {"known_error": "On compounds with a large volume per atom in our tests, it missed measured formation enthalpies by 0.06 eV per atom and volumes by 1.7% on average. Its competing phases and elements may have used any of our builds. Put on one zero, their energies agreed within 0.13 meV per atom in nine of ten, but about one magnetic run in fifty ended in another state."}}, "run_times": {"relaxation_and_ground_state": ["The learned potential PET-MAD, first guess at the structure, which DFT may not use (16 atoms): 15 s on 4 vCPUs (AMD EPYC).", "r²SCAN+rVV10 single point, 2 runs (16 atoms): 14 s (72 k-points, light settings) and 29 s (32 k-points, spin-polarised) on 4 vCPUs.", "r²SCAN+rVV10 single point, 6 runs (spin-polarised, light settings): from 8 s (16 atoms, 72 k-points) to 64 s (32 atoms, 36 k-points) on 16 vCPUs, summing to 2.6 min.", "r²SCAN+rVV10 relaxation, 3 runs (16 atoms, spin-polarised): from 27 s (98 k-points, 6 steps) to 32 s (243 k-points, 2 steps) on 16 vCPUs, summing to 87 s.", "r²SCAN+rVV10 single point with band energies, 2 runs (16 atoms, 243 k-points, spin-polarised): 38 s (bands at 6 k-points) and 57 s (bands at 63 k-points) on 16 vCPUs.", "Together these used 94 vCPU-minutes."]}}